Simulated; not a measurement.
{"formula": "Mg4PdAu3", "space_group": "R-3m", "property": "relaxed structure and formation energy", "method": {"name": "r²SCAN", "program": "dft", "known_error": "On alloys and other crystals with few anions or none in our tests, it missed measured formation enthalpies by 0.05 eV per atom and volumes by 1.5% on average. Its competing phases and elements may have used any of our builds. Put on one zero, their energies agreed within 0.13 meV per atom in nine of ten, but about one magnetic run in fifty ended in another state."}, "notes": ["A learned potential took the relaxation's first steps, and DFT finished it. No distortion of lower symmetry was looked for, except any that an order of spins or orbitals brings, so the crystal may be unstable against one.", "The values with spin–orbit coupling rest on a further run, with no atom moved. All the others leave it out.", "The hull is built from a list of measured and predicted phases of these elements, in the same method. Most of those were relaxed by a learned potential and then loosely by DFT, which in a few left the potential's cell as it was.", "In our tests the cohesive energies of 22 transition metals missed by 0.4 eV per atom on average, and a compound carries its elements' errors in proportion.", "The states at the Fermi level are averaged over about 0.1 eV.", "A label such as Mg1 counts that element's sites, in the structure's order.", "The formation energy is relative to hcp Mg, fcc Pd (ferromagnetic in r²SCAN, unlike the real metal; the moments lower that metal by about 10 meV per Pd atom) and fcc Au.", "Our list of phases has no other structure of this formula, so none was compared."], "structure": {"cell": {"a": 4.578, "c": 22.526}, "sites": [["Mg", "6c", 0, 0, 0.1241], ["Mg", "6c", 0, 0, 0.3745], ["Pd", "3a", 0, 0, 0], ["Au", "3b", 0, 0, 0.5], ["Au", "6c", 0, 0, 0.2526]], "relaxed_in": "r²SCAN", "before_relaxation": {"source": "a calculated one from the Alexandria database", "space_group": "R-3m", "cell": {"a": 4.625, "c": 22.653}, "sites": [["Mg", "6c", 0, 0, 0.1238], ["Mg", "6c", 0, 0, 0.3741], ["Pd", "3a", 0, 0, 0], ["Au", "3b", 0, 0, 0.5], ["Au", "6c", 0, 0, 0.2523]]}}, "values": {"formation_energy_eV_per_atom": -0.642, "energy_above_hull_meV_per_atom": 0, "cohesive_energy_eV_per_atom": 3.29, "band_gap_eV": 0.0, "states_at_fermi_level_per_eV_per_atom": 0.24, "unenhanced_sommerfeld_coefficient_mJ_per_K2_per_mol_of_atoms": 0.57, "density_g_per_cm3": 9.68, "volume_Å3_per_atom": 17.04, "magnetic_order": "none", "formation_energy_with_spin_orbit_eV_per_atom": -0.648, "band_gap_with_spin_orbit_eV": 0.0, "states_at_fermi_level_with_spin_orbit_per_eV_per_atom": 0.24, "dimensions_of_bonding": 3, "is_polar": false, "nearest_neighbours_Å": {"Mg–Au": 2.74, "Mg–Pd": 2.8}, "neighbours": {"Mg1": "1 Pd at 2.80 Å, 7 Au (3 at 2.81, 3 at 2.82 and 1 at 2.90 Å) and 6 Mg (3 at 3.24 and 3 at 3.27 Å)", "Mg2": "5 Au (1 at 2.74, 3 at 2.79 and 1 at 2.83 Å), 3 Pd at 2.80 Å and 6 Mg (3 at 3.23 and 3 at 3.24 Å)", "Pd": "8 Mg at 2.80 Å and 6 Au at 3.21 Å", "Au1": "8 Mg (6 at 2.81 and 2 at 2.83 Å) and 6 Au at 3.28 Å", "Au2": "8 Mg at 2.74 to 2.90 Å, 3 Pd at 3.21 Å and 3 Au at 3.28 Å"}, "lowest_mixture_of_other_formulas": [{"formula": "Mg6PdAu5", "space_group": "Immm", "share_of_atoms": 0.75, "formation_energy_eV_per_atom": -0.631, "structure_is_from": "Alexandria"}, {"formula": "Mg2PdAu", "space_group": "Fm-3m", "share_of_atoms": 0.25, "formation_energy_eV_per_atom": -0.668, "structure_is_from": "the Materials Project"}], "energy_above_that_mixture_meV_per_atom": -2}, "notes_on_the_results": {"notes": ["The relaxed crystal is itself among the listed phases, one from Alexandria.", "No lower state came from starting with parallel spins."]}, "run_times": {"relaxation_and_ground_state": ["The learned potential PET-MAD, first guess at the structure, which DFT may not use (8 atoms): 12 s on 4 vCPUs (AMD EPYC).", "r²SCAN single point, 5 runs (8 atoms): from 6 s (64 k-points, spin-polarised) to 16 s (864 k-points) on 4 vCPUs (AMD EPYC), summing to 52 s.", "r²SCAN relaxation (8 atoms, 256 k-points, 5 steps): 12 s on 4 vCPUs (AMD EPYC).", "r²SCAN single point with band energies (8 atoms, 392 k-points, bands at 154 k-points): 22 s on 4 vCPUs (AMD EPYC).", "r²SCAN single point with density of states (8 atoms, 196 k-points, 1,568-point k-mesh for the density of states): 18 s on 4 vCPUs (AMD EPYC).", "r²SCAN+SOC single point with density of states (8 atoms, 196 k-points, 1,568-point k-mesh for the density of states): 16 s on 16 vCPUs (AMD EPYC).", "Together these used 12 vCPU-minutes."]}}